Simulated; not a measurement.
{"formula": "CaS2O7", "space_group": "P-1", "property": "lattice thermal conductivity", "of": {"temperature_K": 300}, "method": {"name": "the phonons' Boltzmann equation with three-phonon, four-phonon and isotope scattering, and wave-like tunnelling between branches, on forces from r²SCAN", "program": "The DFT code, phono3py 4.13 and FourPhonon 1.3, with our own scripts for the force constants", "known_error": "In our tests near 300 K, some in PBEsol, crystals that were too anharmonic for this method or had imaginary modes came out at 0.3 to 4 times the measured value."}, "notes": ["The crystal is taken as perfectly ordered, and any mixing of its elements on one kind of site, as in a solid solution, would usually lower the conductivity, and greatly if their masses differ widely.", "An element's sites are numbered in the order in which the structure lists them.", "Wavevectors q are in the reciprocal axes of the conventional cell.", "The remaining notes are on the crystal's structure and ground state.", "The gap in r²SCAN is typically 20 to 30% too narrow, by our tests."], "caution": "Some of these results are doubtful; see the notes after them.", "values": {"conductivity_W_per_m_K": null}, "structure": {"cell": {"a": 5.326, "b": 7.435, "c": 9.003, "alpha": 92.86, "beta": 96.16, "gamma": 107.71}, "sites": [["Ca", "1a", 0, 0, 0], ["Ca", "1h", 0.5, 0.5, 0.5], ["S", "2i", 0.0013, 0.3589, 0.7358], ["S", "2i", 0.3476, 0.7396, 0.8136], ["O", "2i", 0.0806, 0.7938, 0.1697], ["O", "2i", 0.1459, 0.8323, 0.8194], ["O", "2i", 0.1517, 0.3217, 0.6198], ["O", "2i", 0.2071, 0.5634, 0.3162], ["O", "2i", 0.2116, 0.5225, 0.8563], ["O", "2i", 0.4251, 0.7237, 0.6654], ["O", "2i", 0.4338, 0.194, 0.0669]], "relaxed_in": "r²SCAN", "starting_structure": "a guess, made by putting other elements into another crystal's structure, and relaxing or resizing it with learned potentials"}, "ground_state": {"method": "r²SCAN", "program": "dft", "energy_above_hull_meV_per_atom": 0, "magnetic_order": "none"}, "notes_on_the_results": {"notes": ["The conductivity isn't settled, since the calculation gives its phonons a mean width of 18.4% of their frequencies, counting none as over 100%, which is too wide for the method, whose limit is 8%. That width may be the method's error, since the crystal has stiff bonds, with phonons up to 1354 cm⁻¹, and where such bonds swing, as in a molecular ion, this method can overstate four-phonon scattering. Without four-phonon scattering, whose calculated rates are unsure once they are so high, the mean width would be 2.9%. The fitted force constants give no imaginary phonon.", "The solution itself came to 0.85 W/(m K), as a mean over directions. That and the figures below may be far off, and count as no values. In our tests, crystals that were too anharmonic mostly came out at 0.4 to 0.9 times their measured conductivities, but CuI at 4 times. The force constants were fitted to the forces in 142 randomly displaced supercells, with Born charges found by perturbation theory with r²SCAN.", "By direction, the solution came to 0.98 W/(m K) along a, 0.82 along b and 0.89 along c, and its principal values are 0.63, 0.78 and 1.15. The lowest lies 24° from the normal to a and c.", "The heat capacity is 1.58 MJ/(m³ K). In displacements as large as classical thermal motion's, the cubic forces are 13% of the harmonic ones. The strongest bonds set that figure, which says little of a loosely held atom. Over all the modes, most of which carry little heat, the phonons' widths are on average 18.4% of their frequencies, and would be 2.9% without four-phonon scattering. Four-phonon collisions make 53% of the scattering of those that carry the heat.", "Half of the heat is carried by phonons below 41 cm⁻¹, and nine tenths below 352, in a spectrum that reaches 1354 and whose widest gap runs from 814 to 1070. Half is carried by free paths of over 1.9 nm, in modes that hold 1.5% of the heat capacity. Half is carried by phonons that are faster than 2.3 km/s, and half by those that live longer than 0.99 ps. These medians follow whichever modes still carry the heat, so more scattering can raise them.", "By frequency, in steps of 100 cm⁻¹ from zero, the shares of the heat are 62, 16, 10, 2, 0 and 5%, with 4% above 600. By branch, counted from the lowest at each wavevector, the first 6 carry 16, 30, 9, 2, 1 and 1%, and the other 54 together 40%.", "These are the 8 modes with the largest shares of the heat on this mesh of 315 wavevectors, each with its number of equivalent wavevectors, its frequency, speed and lifetime, and their joint share: branch 2 at q = (1/9, 0, 0), ×2, 20 cm⁻¹, 3.5 km/s, 10 ps, 5.6%; branch 2 at q = (0, 1/7, 0), ×2, 21 cm⁻¹, 3.4 km/s, 7.1 ps, 3.4%; branch 2 at q = (0, 0, 1/5), ×2, 27 cm⁻¹, 3.8 km/s, 4.6 ps, 3.2%; branch 2 at q = (1/9, 0, 1/5), ×2, 24 cm⁻¹, 2.8 km/s, 9.1 ps, 2.7%; branch 3 at q = (0, 0, 1/5), ×2, 30 cm⁻¹, 3.9 km/s, 3.4 ps, 2.5%; branch 2 at q = (1/9, 0, −1/5), ×2, 27 cm⁻¹, 2.9 km/s, 5.4 ps, 2.0%; branch 2 at q = (−1/9, 1/7, 1/5), ×2, 21 cm⁻¹, 2.6 km/s, 6.2 ps, 1.6%; branch 2 at q = (0, 1/7, −1/5), ×2, 16 cm⁻¹, 2.1 km/s, 8.5 ps, 1.5%. The modes nearest Γ also stand for the longer waves that the mesh misses, so their shares, and those of the lowest frequencies, depend on the mesh. The four-phonon rates are sampled at random, so the lifetime and share of a mode that is scattered mostly that way can be far off.", "It would be 105% higher without four-phonon scattering, the same with one isotope of each element, and the same by relaxation times, which treat every collision as resisting the flow. Tunnelling between modes gives 63% of it, or 0.53 W/(m K), which is left out of the shares of the heat above. Our own correction for the longest sound waves, which phono3py's mesh samples poorly, gives 5% of the conductivity. In grains of 100 nm, whose walls scatter every phonon, it is 0.83 W/(m K), or 98% as much. That includes 0.53 W/(m K) of tunnelling, which was calculated again with the walls' scattering added to the modes' widths. Of the heat in those grains, tunnelling aside, half is carried below 48 cm⁻¹ and nine tenths below 546, and the lowest three branches carry 52%. With tunnelling, the conductivity within such a grain is 0.95 W/(m K) along a, 0.79 along b and 0.87 along c. Tunnelling isn't calculated again for the mean values without four-phonon scattering and with one isotope of each element, but is held at 0.53 W/(m K).", "By the fitted force constants, the lowest optical mode at Γ is 44 cm⁻¹, with 76% of its kinetic energy on O (23% on O3 and 20% on O4) and 24% on S (15% on S2); and the lowest mode of the waves that double the cell, at q = (0, 1/2, 1/2), is 20 cm⁻¹, with 49% of its kinetic energy on O (12% on O6), 28% on Ca (19% on Ca2) and 22% on S (13% on S2). Under 40 cm⁻¹ the fit can be off by tens of cm⁻¹, and can hide a weak instability. A mode can be low because its atoms are heavy, so these shares needn't show which atom is held most loosely.", "At 300 K its phonons are strongly damped. Heat then also shifts their frequencies, which is left out, and can change the value by a third or more. The widths and the four-phonon share may be too high, and the conductivity too low, since the crystal has stiff bonds, with phonons up to 1354 cm⁻¹, and where such bonds swing, as in a molecular ion, this method can overstate four-phonon scattering.", "In its harmonic spectrum, by frozen waves, a mode at Γ or on the zone's boundary is too soft, beside the calculation's noise, to be sure of its frequency or that it's real."]}, "run_times": {"this_property": ["Drawing of randomly displaced supercells: 3 s on 4 vCPUs (AMD EPYC).", "r²SCAN single point, 134 runs: from 7 s (80 atoms, 4 k-points) to 25 s (100 atoms, 6 k-points) on 16 vCPUs (AMD EPYC), summing to 28 min.", "r²SCAN single point, 12 runs (60 atoms, 4 k-points): 19 to 27 s each on 4 vCPUs (AMD EPYC), summing to 4.7 min.", "r²SCAN DFPT permittivity and Born charges with their ground state (20 atoms, 30 k-points, further k-points of its own for the field's response): 15 s on 16 vCPUs (AMD EPYC).", "phono3py and FourPhonon, phonon Boltzmann transport with three-phonon scattering and randomly sampled four-phonon processes, after a fit of force constants to given forces (20 atoms, 315 three-phonon q-points): 18 min on 16 vCPUs (AMD EPYC).", "Together these used 13 vCPU-hours."]}}